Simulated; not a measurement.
{"formula": "SnSe3", "space_group": "P2_1/m", "property": "Seebeck coefficient against doping and temperature", "of": {"carriers": "electrons"}, "method": {"name": "Boltzmann equation at a constant relaxation time, on HSE06's bands with spin–orbit coupling, as our own script fitted them to its levels and r²SCAN's", "program": "The DFT code and BoltzTraP2 26.3.1", "known_error": "In our tests on five undoped semimetals at 300 K, it had the wrong sign in two, and missed the measured coefficients by 8 to 79 μV/K, while it gave another, Fe₂VAl, a false gap of about 1 eV. In later tests with the DFT code on ScAs and WSi₂, whose bands overlap by over 1 eV, it had the right signs, and missed their small coefficients by up to 7 μV/K. Our only test on a doped crystal whose bands overlap by over 0.1 eV in r²SCAN was Cu₃SbSe₄, which is really a semiconductor, and there it missed measured coefficients by up to 370 μV/K. Our checks add no k-points between the lines that a note describes, so a value can occasionally be off by several times what they show, above all where many bands cross near an edge, as in a supercell."}, "notes": ["Each mass is that of one parabolic band with as many electrons and the same conductivity or Seebeck coefficient. Those are of the electrons alone, and count the undoped crystal's own among them.", "The values without an axis are for grains of all orientations side by side. In so low a symmetry the axes are the conductivity's principal ones, which are found anew at each doping and temperature.", "While one sign of carrier conducts, the coefficient depends on how the relaxation time changes with energy, and not on its length. The second set of values has scattering in proportion to the density of states, which in doped crystals missed measurements by more, nearly always falling short, and sometimes had the wrong sign. Among undoped semimetals it had the measured sign in CoSi, NbP, NbAs, TaAs and ScAs, but on r²SCAN's bands not in Fe₂VAl.", "Doping only moves the Fermi level in the static crystal's bands, which is crude at 10²¹ per cm³. Phonon drag and polarons are left out, and whether the crystal can be so doped or so heated isn't calculated."], "caution": "Some of these results are doubtful; see the notes after them.", "structure": {"cell": {"a": 5.82, "b": 4.111, "c": 9.553, "beta": 107.5}, "sites": [["Sn", "2e", 0.2105, 0.25, 0.402], ["Se", "2e", 0.689, 0.25, 0.3891], ["Se", "2e", 0.7128, 0.25, 0.95], ["Se", "2e", 0.9953, 0.25, 0.8378]], "relaxed_in": "r²SCAN+rVV10", "starting_structure": "a calculated one from the Alexandria database"}, "values": {"net_doping_per_cm3": [1e+18, 1e+19, 1e+20, 1e+21], "seebeck_coefficient_microvolt_per_K": {"300 K": [11, 11, 7, -32], "600 K": [19, 19, 12, -52], "900 K": [20, 20, 13, -50]}, "seebeck_coefficient_with_scattering_by_density_of_states_microvolt_per_K": {"300 K": [38, 38, 31, 24], "600 K": [60, 60, 58, 39], "900 K": [65, 65, 67, 62]}, "seebeck_coefficient_by_axis_microvolt_per_K": {"best conducting": {"300 K": [-5, -5, -8, -32], "600 K": [-7, -8, -14, -53], "900 K": [-9, -10, -17, -57]}, "second": {"300 K": [33, 32, 30, -11], "600 K": [58, 58, 55, -13], "900 K": [70, 69, 67, 6]}, "third": {"300 K": [7, 7, 7, -61], "600 K": [3, 3, -5, -97], "900 K": [-20, -21, -32, -103]}}, "conductivity_over_relaxation_time_1e18_per_ohm_m_s": {"300 K": [41, 41, 40, 46], "600 K": [45, 45, 44, 51], "900 K": [52, 52, 51, 55]}, "conductivity_over_relaxation_time_by_axis_1e18_per_ohm_m_s": {"best conducting": {"300 K": [59, 59, 60, 87], "600 K": [63, 63, 64, 89], "900 K": [70, 71, 71, 89]}, "second": {"300 K": [45, 45, 41, 29], "600 K": [52, 51, 48, 36], "900 K": [62, 61, 58, 44]}, "third": {"300 K": [19, 19, 18, 22], "600 K": [20, 20, 20, 28], "900 K": [23, 23, 24, 33]}}, "undoped_seebeck_coefficient_microvolt_per_K": {"300 K": 11, "600 K": 20, "900 K": 20}, "undoped_seebeck_coefficient_with_scattering_by_density_of_states_microvolt_per_K": {"300 K": 38, "600 K": 60, "900 K": 65}, "undoped_seebeck_coefficient_by_axis_microvolt_per_K": {"best conducting": {"300 K": -5, "600 K": -7, "900 K": -9}, "second": {"300 K": 33, "600 K": 58, "900 K": 70}, "third": {"300 K": 8, "600 K": 3, "900 K": -20}}, "undoped_conductivity_over_relaxation_time_1e18_per_ohm_m_s": {"300 K": 41, "600 K": 45, "900 K": 52}, "undoped_conductivity_over_relaxation_time_by_axis_1e18_per_ohm_m_s": {"best conducting": {"300 K": 59, "600 K": 63, "900 K": 70}, "second": {"300 K": 45, "600 K": 52, "900 K": 62}, "third": {"300 K": 19, "600 K": 20, "900 K": 23}}, "undoped_carriers_of_each_sign_per_cm3": {"300 K": 2e+20, "600 K": 2.5e+20, "900 K": 3.3e+20}, "fermi_level_above_the_conduction_band_bottom_eV": {"300 K": [0.13, 0.14, 0.15, 0.31], "600 K": [0.12, 0.12, 0.14, 0.28], "900 K": [0.1, 0.11, 0.12, 0.25]}, "conductivity_mass_in_electron_masses": {"300 K": [0.6, 0.6, 0.62, 0.74], "600 K": [0.66, 0.66, 0.67, 0.76], "900 K": [0.73, 0.73, 0.74, 0.82]}, "seebeck_mass_in_electron_masses": {"300 K": [1.1, 1.1, 1.1, 2.0], "600 K": [1.3, 1.3, 1.3, 2.0], "900 K": [1.6, 1.6, 1.6, 2.0]}, "highest_power_factor_over_relaxation_time_1e10_W_per_m_K2_s": {"300 K": 4.8, "600 K": 14, "900 K": 14}, "doping_at_that_power_factor_per_cm3": {"300 K": 1e+21, "600 K": 1e+21, "900 K": 1e+21}, "seebeck_coefficient_at_that_power_factor_microvolt_per_K": {"300 K": -32, "600 K": -52, "900 K": -50}, "overlap_of_these_bands_eV": 0.37}, "ground_state": {"method": "r²SCAN+rVV10", "program": "dft", "energy_above_hull_meV_per_atom": 153, "magnetic_order": "none"}, "notes_on_the_results": {"notes": ["The bands are r²SCAN's, corrected by a fit to HSE06's own levels at 50 k-points. Near the edges the fit misses a point that is left out of it by about 11 meV, on average.", "The bands have an overlap of 0.37 eV. A narrow gap or an overlap can change much with the method, and these results with it. HSE06 was made self-consistent on a thin k-mesh, which can widen a narrow gap by about 0.05 eV.", "Within 0.3 eV of their bottom, the conduction bands have minima at the zone-boundary point k = (0, 0, 0.5) (one valley), at a point near k = (0.26, 0, −0.35) (2 valleys, 0.06 eV higher) and at a point near k = (0.36, 0.26, 0.21) (4 valleys, 0.29 eV higher). Here k is in the reciprocal axes of the conventional cell. Valleys with a barrier of under 15 meV between them count as one. Where two bands cross, the interpolation can make the crossing look like a valley.", "The sums count the calculated bands' states within 1.2 eV of the band edges, with BoltzTraP2's limit on the Fermi function's argument (fd._FD_XMAX) set to 60. For the second set, our script finds the mean squared velocity at each energy in bins of 0.005 meV, on up to eight randomly shifted k-meshes.", "BoltzTraP2 interpolated the bands from 2,763 k-points that symmetry leaves distinct, and misses further points near the edges by about 2 meV. The crystal's lattice planes lie up to 9.1 Å apart, so each k-point near a band edge was put on a line of 12 across the zone, at right angles to those planes. As a check, the sums were repeated with lines of half as many, and with a Fourier series that is smoother from one line to the next, and on a coarser mesh of the interpolated bands, each time with other random shifts. That changes the given tables of Seebeck coefficients and conductivities by 2% or less, with a coefficient's size taken as at least 86 μV/K and at most 500.", "If the real crystal has a gap, even HSE06 may leave it too narrow or closed, since the structure was relaxed without one, which can move the bonds that set it.", "The undoped crystal's own electrons and holes change the coefficient by 10 μV/K or more up to 10²¹ per cm³ at 300 K, up to 10²¹ at 600 K and up to 10²¹ at 900 K, and the second set's often at heavier doping and lower temperature too. Those values, of which some even have their sign reversed, hang on the overlap, and on giving electrons and holes the same relaxation time.", "The undoped values hang on the overlap, and the coefficient above all on the assumption that electrons and holes have the same relaxation time.", "The highest power factor is sought among the dopings of 10¹⁷ to 10²¹ per cm³ that give the coefficient the carriers' own sign, and leave the Fermi level within 0.5 eV of the overlap. At 300, 600 and 900 K it is still rising at one of those limits. At 300, 600 and 900 K its coefficient is under 100 μV/K in size, so the carriers' own conduction of heat would leave a poor thermoelectric."]}, "run_times": {"this_property": ["r²SCAN single point (8 atoms, 50 k-points): 7 s on 4 vCPUs (AMD EPYC).", "r²SCAN single point (8 atoms, 432 k-points): 10 s on 16 vCPUs (AMD EPYC).", "r²SCAN single point with band energies, 2 runs (8 atoms, 224 k-points): 9 s (bands at 49 k-points) and 13 s (bands at 306 k-points) on 16 vCPUs (AMD EPYC).", "r²SCAN single point with band energies (8 atoms, 224 k-points, bands at 25 k-points): 18 s on 4 vCPUs (AMD EPYC).", "r²SCAN+SOC single point with band energies, 13 runs (8 atoms, 240 k-points): from 21 s (bands at 13 k-points) to 41 s (bands at 100 k-points) on 16 vCPUs (AMD EPYC), summing to 6.9 min.", "Gaussian-process model of a hybrid's correction to the bands, 4 runs: 1 to 2 s each on 4 vCPUs (AMD EPYC), summing to 7 s.", "HSE06+SOC single point with band energies, 3 runs (8 atoms, 18 k-points, light settings): from 82 s (bands at 12 k-points) to 1.8 min (bands at 18 k-points) on 16 vCPUs (AMD EPYC), summing to 4.6 min.", "r²SCAN+SOC single point with band energies, 17 runs (8 atoms, 240 k-points): from 39 s to 2.9 min (both of those: bands at 118 k-points) on 16 vCPUs (Intel Xeon), summing to 31 min.", "BoltzTraP2, band interpolation and Boltzmann transport, 3 runs (8 atoms, 6 bands): from 2.0 min (2,076 irreducible k-points) to 3.6 min (2,763 irreducible k-points) on 16 vCPUs (AMD EPYC), summing to 8.4 min.", "BoltzTraP2, band interpolation and Boltzmann transport (8 atoms, 6 bands, 2,763 irreducible k-points): 80 s on 4 vCPUs (Intel Xeon).", "BoltzTraP2, band interpolation and search for valleys (8 atoms, 6 bands, 766 irreducible k-points): 30 s on 4 vCPUs (Intel Xeon).", "Together these used 14 vCPU-hours."]}}